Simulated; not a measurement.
{"formula": "Na3Pb2US6", "space_group": "C2/m", "property": "orbital make-up of the electronic states", "method": {"name": "r²SCAN, with Löwdin's projections of the states", "program": "our DFT code", "known_error": "In our tests on 61 crystals, our DFT code and VASP agreed within 0.05 eV on a centre and 1 point on a share nine times in ten, but another choice of orbitals often changes a share by 10 to 60% of itself, and typically moves a centre by 0.1 eV, or by 0.3 for an early metal's d and 0.7 for a metal's p."}, "notes": ["Our DFT code projects the states on free atoms' orbitals, made orthogonal by Löwdin's method, and our own script averages over energy, so counts and shares are approximate.", "A shell's centre is the mean energy of the middle 80% of its filled states, over all its element's atoms, and its marks are the means around their 10% and 90% points. Its count includes its share of the bonds, so a formally empty shell has one too.", "Energies are from the valence-band top, and states are counted down to −12 eV, or −17 for Pb 6s, Pb 6p, U 6d and S 3p. A shell may have gaps between its marks, so its centre is a mean and needn't be a level. Weight in a distant band can pull a mark far out, and the centre too.", "In reality the 5f states of U are much changed by spin–orbit coupling and by correlation, which are left out, so their figures are only a rough guide.", "The shares of the highest filled and the lowest empty state are means over any states that are degenerate with them. Those within 0.3 eV can differ, since a flatter band nearby can outweigh that state.", "The rest of the states lies in shells that aren't named, such as most elements' outer s, or in no orbital, as between the atoms. Most metals' empty p shells aren't projected on, so their neighbours' counts and shares take in part of that weight.", "The d shell of U is wide enough to take in part of the neighbours' states, so its weight in the filled states can be too high.", "These states are calculated without spin–orbit coupling, which would split Pb 6p.", "The remaining notes are on the crystal's structure and ground state.", "A partly filled 5f shell has several states in r²SCAN, and a calculation can end in one that is up to 0.1 eV per atom above the lowest, with another gap and another ranking of the magnetic orders.", "The ground state's moments on uranium are the spins alone, without the orbital moments that spin–orbit coupling brings. The real moments on uranium, and their order, may be quite different, or they may vanish.", "r²SCAN puts the filled 5f levels of uranium too high and the empty ones too low, so the real gap may be much wider than r²SCAN's.", "With spin–orbit coupling a gap in r²SCAN is usually too narrow, so it needn't be nearer the real one than the gap without.", "r²SCAN can choose the wrong magnetic order, or give one to a crystal that really has none."], "structure": {"cell": {"a": 7.187, "b": 12.453, "c": 6.976, "beta": 110.39}, "sites": [["Na", "2a", 0, 0, 0], ["Na", "4g", 0, 0.3295, 0], ["Pb", "4h", 0, 0.1661, 0.5], ["U", "2d", 0, 0.5, 0.5], ["S", "4i", 0.2771, 0, 0.7298], ["S", "8j", 0.2298, 0.3491, 0.7359]], "relaxed_in": "r²SCAN", "starting_structure": "a calculated one from the Alexandria database"}, "values": {"filled_shells": {"Pb 6s": {"electrons_per_atom": 1.9, "centre_eV": -6.34, "lower_mark_eV": -9.0, "upper_mark_eV": -0.5}, "Pb 6p": {"electrons_per_atom": 1.5, "centre_eV": null, "lower_mark_eV": null, "upper_mark_eV": -1.7}, "U 6d": {"electrons_per_atom": 2.6, "centre_eV": null, "lower_mark_eV": null, "upper_mark_eV": -1.1}, "U 5f": {"electrons_per_atom": 2.8, "centre_eV": -0.76, "lower_mark_eV": -2.1, "upper_mark_eV": 0.0}, "S 3p": {"electrons_per_atom": 4.7, "centre_eV": -1.87, "lower_mark_eV": -3.4, "upper_mark_eV": -0.8}}, "shares_within_0.3_eV_of_the_valence_band_top_percent": {"U 5f": 51, "S 3p": 37, "Pb 6s": 10, "U 6d": 1, "the rest": 1}, "shares_within_0.3_eV_of_the_conduction_band_bottom_percent": {"U 5f": 78, "S 3p": 16, "Pb 6p": 2, "the rest": 4}, "shares_of_the_highest_filled_state_percent": {"U 5f": 86, "S 3p": 11, "Pb 6s": 3}, "shares_of_the_lowest_empty_state_percent": {"U 5f": 70, "S 3p": 24, "Pb 6p": 2, "the rest": 4}}, "ground_state": {"method": "r²SCAN", "program": "our DFT code", "energy_above_hull_meV_per_atom": 0, "magnetic_order": "antiferromagnetic"}, "notes_on_the_results": {"notes": ["Part of Pb 6p lies far down, among the s bands, which pull its lower mark down to −11.7 eV, and can pull its centre too, which comes out at −3.81 eV, so neither is given as a value.", "Part of U 6d lies far down, among the s bands, which pull its lower mark down to −11.9 eV, and can pull its centre too, which comes out at −4.41 eV, so neither is given as a value."]}, "run_times": {"this_property": ["Our DFT code, r²SCAN single point with density of states (24 atoms, 48 k-points, 405-point k-mesh for the density of states, spin-polarised): 2.0 min on 16 vCPUs (Intel Xeon)."]}}